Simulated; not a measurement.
{"material": "amorphous Mg₀.₉Hf₀.₁O₁.₁ on monolayer WSe₂", "family": "amorphous insulators on monolayer channels", "design": {"channel": "WSe2", "host": "Mg", "guest": "Hf", "share": 0.1, "nitrogen": 0}, "what": "band alignment of amorphous Mg₀.₉Hf₀.₁O₁.₁ and monolayer WSe₂, as the mean of 16 stacks", "method": "A stack is periodic, with one perfect trigonal prismatic sheet of 12 formula units between the two faces of a film of the insulator. The film was melted and quenched alone by the learned potential PET-MAD, with every mass set to 25 u, and four hydrogens on each face, which extra anions balance (two H₂O in an oxide). Restraints kept it within 21 Å, the anions apart, and each hydrogen on an anion near its face. That potential, with D3's dispersion, laid the sheet on the film and set the stack's height. Then r²SCAN+rVV10 relaxed its atoms for up to about eight steps at Γ, and r²SCAN at one other k-point lined up the sheet and the film's middle by the potentials at their atoms. The insulator's edges are medians over 6 cells of the glass alone, which PET-MAD quenched and r²SCAN relaxed. They are from PBE0 with 1/ε∞ of exact exchange, in one snapshot of PET-MAD's zero-point and 300 K vibrations. The sheet is cut from the 2H crystal, as r²SCAN+rVV10 relaxes that. Its edges are the free sheet's in HSE06, each moved as spin–orbit coupling moves r²SCAN's. The code is our DFT code, but for the crystal, the spin–orbit shifts and the glass's ε∞, which are VASP's. The optical permittivity is from r²SCAN in VASP.", "check_against_measurements": {"summary": "This method failed its check, against 20 barriers for holes by photoemission on MoS₂ and WS₂ of one or more layers. A change of insulator was 1.31 eV off (root mean square), where 0.5 was allowed and predicting no change gives 1.28. The values were 1.0 eV off, and the worst, one each of TiO₂ and ZnO, 2.5 eV. Three changes of channel on silica were 0.95 eV off, against 0.57. Six conduction edges by internal photoemission were from 0.4 eV too low to 1.4 eV too high. These figures are from before hydrogen was tethered to the anions in the melt. The channel's gap, which the barrier for electrons subtracts, is unchecked, as are the density, the permittivity and the bonds.", "properties": {}}, "caveats": ["The barriers rest on the dipoles of the film's faces, which the potential and the assumed amount of hydrogen set, and the standard errors leave that out. The potential feels no long-range field, and nothing keeps a film unpolarised. So a stack's barriers are for the film's middle, between faces whose own can differ by 2 eV. An insulator that is grown on a sheet may meet it quite differently, and its screening of the sheet's gap isn't included.", "A stack has a gap if r²SCAN gives it over 0.3 eV at its one k-point. The others are averaged in, and the mean is unsound if they are the majority.", "By our own rule, a cell is partly crystallised if its cations' strongest Bragg peak is over half a perfect crystal's. Glassy ones have 0.15 to 0.4 of it, and some lie between.", "The hybrid's gaps of these glasses can miss those of real films by about 2 eV either way. Silica's is 9.9 eV against a measured 8.9 (Afanas'ev and Stesmans, 2000).", "The quick quench leaves defects in some films, such as molecules of water, or silicon with under four anions."], "percent_of_stacks_with_a_gap": 100.0, "channel_gap_ev": 1.763, "values": {"electron_barrier_ev": 2.416, "hole_barrier_ev": 1.674, "insulator_gap_ev": 5.853, "density_g_cm3": 3.921, "optical_permittivity": 3.063}, "standard_errors_of_sampling": {"electron_barrier_ev": 0.092, "hole_barrier_ev": 0.092, "insulator_gap_ev": 0.054, "density_g_cm3": 0.044, "optical_permittivity": 0.018}, "standard_deviation_between_stacks_ev": 0.3, "with_the_glass_edges_from": {"r2scan": {"electron_barrier_ev": 1.843, "hole_barrier_ev": 0.049}, "hse06": {"electron_barrier_ev": 1.987, "hole_barrier_ev": 0.842}, "dielectric_dependent_pbe0_at_rest": {"electron_barrier_ev": 2.536, "hole_barrier_ev": 1.774}}, "partly_crystallised_but_counted_with_the_rest": {"stacks": "0 of 16", "cells_of_the_glass": "0 of 6"}, "estimate_for_four_sheets": {"how": "No such stack was calculated. Four free sheets' edges are placed by the potentials at their outermost sheet's atoms, in the monolayer's line-up. They are from a 6×6 k-mesh, which can widen the gap by about 0.1 eV.", "electron_barrier_ev": 2.532, "hole_barrier_ev": 1.731, "channel_gap_ev": 1.59}, "definitions": "The barrier for holes is the channel's valence edge less the insulator's, and that for electrons is the insulator's conduction edge less the channel's. By our own rule, the glass's valence edge passes over one filled level for every 20 anions, which in oxides usually puts it 0.2 to 0.7 eV under the highest, and with nitrogen can put it further. Its conduction edge passes over up to as many empty levels that are spread over fewer than ten atoms.", "run_times": ["r²SCAN and HSE06 on the channel in our DFT code, 2 runs (3 to 12 atoms): 24 to 45 s each on 16 vCPUs (AMD EPYC, Intel Xeon).", "melt, quench and vibrations of the glass with PET-MAD, 6 runs (126 atoms): 3,063 to 3,180 s each on 4 vCPUs (AMD EPYC).", "r²SCAN relaxation of the glass in our DFT code, 6 runs (126 atoms): 109 to 370 s each on 16 vCPUs (AMD EPYC, Intel Xeon).", "levels of the glass in our DFT code, once with HSE06 and twice with dielectric-dependent PBE0, 6 runs (126 atoms): 371 to 721 s each on 16 vCPUs (AMD EPYC).", "melt and quench of the film with PET-MAD, 16 runs (161 atoms): 1,849 to 4,138 s each on 4 vCPUs (AMD EPYC, Intel Xeon).", "relaxation of the sheet on the film with PET-MAD and D3, 16 runs (197 atoms): 452 to 980 s each on 4 vCPUs (AMD EPYC).", "r²SCAN+rVV10 relaxation of the stack in our DFT code, 16 runs (197 atoms): 108 to 332 s each on 16 vCPUs (AMD EPYC, Intel Xeon)."]}